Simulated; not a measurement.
{"formula": "Ba2AuSn3", "space_group": "Fmmm", "property": "orbital make-up of the electronic states", "method": {"name": "r²SCAN, with Löwdin's projections of the states", "program": "our DFT code", "known_error": "In our tests on 61 crystals, our DFT code and VASP agreed within 0.05 eV on a centre and 1 point on a share nine times in ten, but another choice of orbitals often changes a share by 10 to 60% of itself, and typically moves a centre by 0.1 eV, or by 0.3 for an early metal's d and 0.7 for a metal's p."}, "notes": ["Our DFT code projects the states on free atoms' orbitals, made orthogonal by Löwdin's method, and our own script averages over energy, so counts and shares are approximate.", "A shell's centre is the mean energy of the middle 80% of its filled states, over all its element's atoms, and its marks are the means around their 10% and 90% points. Its count includes its share of the bonds, so a formally empty shell has one too.", "Energies are from the Fermi level, and states are counted down to −12 eV, or −17 for Ba 5p, Sn 5s and Sn 5p. A shell may have gaps between its marks, so its centre is a mean and needn't be a level. Weight in a distant band can pull a mark far out, and the centre too.", "Densities of states are of both spins, and are converged to about 5%, except beside narrow peaks and in dips. Those at the Fermi level are averaged over about 0.1 eV, so beside a steep edge they take in its tail.", "The rest of the states lies in shells that aren't named, such as most elements' outer s, or in no orbital, as between the atoms. Most metals' empty p shells aren't projected on, so their neighbours' counts and shares take in part of that weight.", "The empty d shell of Ba is projected on for the shares, and not for the counts.", "The d shell of Ba is wide enough to take in part of the neighbours' states, so its weight at the Fermi level can be too high.", "These states are calculated without spin–orbit coupling, which would split Au 5d, Ba 5p and Sn 5p."], "values": {"filled_shells": {"Ba 5p": {"electrons_per_atom": 6.0, "centre_eV": -14.01, "lower_mark_eV": -14.1, "upper_mark_eV": -13.9}, "Au 5d": {"electrons_per_atom": 9.7, "centre_eV": -4.7, "lower_mark_eV": -5.5, "upper_mark_eV": -3.9}, "Sn 5s": {"electrons_per_atom": 1.5, "centre_eV": -7.51, "lower_mark_eV": -9.3, "upper_mark_eV": -3.1}, "Sn 5p": {"electrons_per_atom": 3.3, "centre_eV": -2.34, "lower_mark_eV": -6.5, "upper_mark_eV": -0.5}}, "states_at_the_fermi_level_per_eV_per_atom": 0.22, "mean_states_per_eV_per_atom_in_ranges_from_the_fermi_level": {"−1.5 to 0 eV": 0.56, "−0.3 to 0 eV": 0.3, "0 to 0.3 eV": 0.27, "0 to 1.5 eV": 0.45}, "shares_at_the_fermi_level_percent": {"Sn 5p": 47, "Ba 5d": 40, "Sn 5s": 3, "Au 5d": 3, "the rest": 8}, "states_at_the_fermi_level_per_eV_per_atom_of_its_element": {"Ba 5d": 0.26, "Au 5d": 0.034, "Sn 5s": 0.012, "Sn 5p": 0.2}}, "structure": {"cell": {"a": 9.613, "b": 10.168, "c": 16.61}, "sites": [["Ba", "8f", 0.25, 0.25, 0.25], ["Ba", "8h", 0, 0.2465, 0], ["Au", "8i", 0, 0, 0.3333], ["Sn", "8i", 0, 0, 0.171], ["Sn", "16n", 0.2424, 0, 0.4146]], "relaxed_in": "r²SCAN", "starting_structure": "a calculated one from the Open Quantum Materials Database"}, "ground_state": {"method": "r²SCAN", "program": "our DFT code", "energy_above_hull_meV_per_atom": 0, "magnetic_order": "none"}, "notes_on_the_results": {"notes": ["Within 1.5 eV of the Fermi level the density of states, per eV and atom and averaged over about 0.1 eV, is highest (1.17) at −1.30 eV. It stays above half of that from −1.78 to −1.18 eV, which reaches beyond those 1.5 eV. Within 1.5 eV of the Fermi level it is lowest (0.21) at −0.05 eV."]}, "run_times": {"this_property": ["Our DFT code, r²SCAN single point with density of states, 2 runs (12 atoms, 6×6×6 k-mesh, 10×10×10 k-mesh for the density of states): 38 to 54 s each on 16 vCPUs (AMD EPYC).", "Of these, the runs added for the analysis of the shells (methods run: r²SCAN) used 10 vCPU-minutes.", "Of these, the runs added for the analysis of the Fermi level (methods run: r²SCAN) used 14 vCPU-minutes.", "A calculation may also rest on runs that weren't added for it."]}}